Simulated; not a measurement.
{"formula": "Ni3PdPt", "space_group": "C2/m", "property": "orbital make-up of the electronic states", "method": {"name": "r²SCAN, with Löwdin's projections of the states", "program": "our DFT code", "known_error": "In our tests on 61 crystals, our DFT code and VASP agreed within 0.05 eV on a centre and 1 point on a share nine times in ten, but another choice of orbitals often changes a share by 10 to 60% of itself, and typically moves a centre by 0.1 eV, or by 0.3 for an early metal's d and 0.7 for a metal's p."}, "notes": ["Our DFT code projects the states on free atoms' orbitals, made orthogonal by Löwdin's method, and our own script averages over energy, so counts and shares are approximate.", "A shell's centre is the mean energy of the middle 80% of its filled states, over all its element's atoms, and its marks are the means around their 10% and 90% points. Its count includes its share of the bonds, so a formally empty shell has one too.", "Energies are from the Fermi level, and states are counted down to −12 eV. A shell may have gaps between its marks, so its centre is a mean and needn't be a level. Weight in a distant band can pull a mark far out, and the centre too.", "Densities of states are of both spins, and are converged to about 5%, except beside narrow peaks and in dips. Those at the Fermi level are averaged over about 0.1 eV, so beside a steep edge they take in its tail.", "The rest of the states lies in shells that aren't named, such as most elements' outer s, or in no orbital, as between the atoms. Most metals' empty p shells aren't projected on, so their neighbours' counts and shares take in part of that weight.", "These states are calculated without spin–orbit coupling, which would split Pt 5d.", "The remaining notes are on the crystal's structure and ground state.", "r²SCAN can give a metal moments that are too large, or that the real one lacks, and can choose the wrong order."], "values": {"filled_shells": {"Ni 3d": {"electrons_per_atom": 8.7, "centre_eV": -2.19, "lower_mark_eV": -4.3, "upper_mark_eV": -0.7}, "Pd 4d": {"electrons_per_atom": 9.3, "centre_eV": -3.09, "lower_mark_eV": -5.3, "upper_mark_eV": -0.9}, "Pt 5d": {"electrons_per_atom": 9.0, "centre_eV": -3.69, "lower_mark_eV": -5.8, "upper_mark_eV": -0.9}}, "states_at_the_fermi_level_per_eV_per_atom": 0.92, "mean_states_per_eV_per_atom_in_ranges_from_the_fermi_level": {"−1.5 to 0 eV": 1.73, "−0.3 to 0 eV": 0.93, "0 to 0.3 eV": 1.0, "0 to 1.5 eV": 0.64}, "shares_at_the_fermi_level_percent": {"Ni 3d": 66, "Pd 4d": 12, "Pt 5d": 12, "the rest": 10}, "states_at_the_fermi_level_per_eV_per_atom_of_its_element": {"Ni 3d": 1.01, "Pd 4d": 0.55, "Pt 5d": 0.53}}, "structure": {"cell": {"a": 8.458, "b": 2.654, "c": 11.407, "beta": 93.91}, "sites": [["Ni", "4i", 0.0968, 0, 0.1349], ["Ni", "4i", 0.1478, 0, 0.5438], ["Ni", "4i", 0.3676, 0, 0.0414], ["Pd", "4i", 0.4303, 0, 0.6471], ["Pt", "4i", 0.1714, 0, 0.7721]], "relaxed_in": "r²SCAN", "starting_structure": "a calculated one from the Alexandria database"}, "ground_state": {"method": "r²SCAN", "program": "our DFT code", "energy_above_hull_meV_per_atom": 89, "magnetic_order": "ferromagnetic"}, "notes_on_the_results": {"notes": ["Within 1.5 eV of the Fermi level the density of states, per eV and atom and averaged over about 0.1 eV, is highest (2.46) at −1.10 eV. Within 1.5 eV of the Fermi level it is lowest (0.27) at the upper end of that range."]}, "run_times": {"this_property": ["Our DFT code, r²SCAN single point with density of states (10 atoms, 588 k-points, 4,056-point k-mesh for the density of states, spin-polarised): 5.9 min on 16 vCPUs (Intel Xeon)."]}}